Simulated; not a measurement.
{"formula": "MgAl10O16", "space_group": "R3m", "property": "spin–orbit splittings at the band edges", "method": {"name": "r²SCAN with spin–orbit coupling", "program": "dft", "known_error": "In our tests on 11 semiconductors with no atom heavier than tellurium, r²SCAN's split-off energies were typically 5% under the measured ones (in Carrier and Wei, arXiv:cond-mat/0403409), while its gaps are usually too narrow, and its spin splittings have had only one test against measurement (Sakano et al., arXiv:1205.3005)."}, "notes": ["The bands, and so the gap, were made self-consistent with spin–orbit coupling, with no atom moved.", "But for a few atoms, the crystal's cell is nearly 2 copies of a smaller one. The smaller cell's bands and phonon branches are folded into this one's zone, so a gap may be direct, or a state or mode lie at Γ, only by that folding.", "Coordinates of k are in the reciprocal axes of the conventional cell.", "The remaining notes are on the crystal's structure and ground state.", "The gap in r²SCAN is typically 20 to 30% too narrow, by our tests."], "values": {"r²SCAN_gap_without_the_coupling_eV": 5.54, "r²SCAN_gap_with_the_coupling_eV": 5.54, "valence_top_at": "zone-boundary point k = (0, 0.5, 1)", "conduction_bottom_at": "Γ", "valence_spin_splitting_meV": 0, "valence_spin_splitting_coefficient_α_eV_Å": "under 0.05", "conduction_spin_splitting_meV": 0, "conduction_spin_splitting_coefficient_α_eV_Å": "under 0.05"}, "structure": {"cell": {"a": 5.659, "c": 27.114}, "sites": [["Mg", "3a", 0, 0, 0.0002], ["Al", "3a", 0, 0, 0.1186], ["Al", "3a", 0, 0, 0.3121], ["Al", "3a", 0, 0, 0.5], ["Al", "3a", 0, 0, 0.6207], ["Al", "9b", 0.1613, 0.8387, 0.8894], ["Al", "9b", 0.168, 0.832, 0.3964], ["O", "3a", 0, 0, 0.1873], ["O", "3a", 0, 0, 0.4344], ["O", "3a", 0, 0, 0.6873], ["O", "3a", 0, 0, 0.9275], ["O", "9b", 0.1542, 0.8458, 0.2675], ["O", "9b", 0.1654, 0.8346, 0.7625], ["O", "9b", 0.1659, 0.8341, 0.5237], ["O", "9b", 0.1871, 0.8129, 0.0214]], "relaxed_in": "r²SCAN", "starting_structure": "a calculated one from the Materials Project"}, "ground_state": {"method": "r²SCAN", "program": "dft", "energy_above_hull_meV_per_atom": 29, "magnetic_order": "none"}, "notes_on_the_results": {"notes": ["Without the coupling, neither edge is a threefold level that lies clear of the other bands, so no split-off energy is given.", "Spins at the valence edge: the band's two branches lie within 1 meV of each other. Near the zone-boundary point k = (0, 0.5, 1) they have no splitting that is linear in k, or one with a coefficient under 0.05 eV Å.", "Spins at the conduction edge: the band's two branches lie within 1 meV of each other. Near Γ they have no splitting that is linear in k, or one with a coefficient under 0.05 eV Å."]}, "run_times": {"this_property": ["r²SCAN+SOC single point with band energies (27 atoms, 32 k-points, with a search for the band edges): 3.0 min on 16 vCPUs (AMD EPYC)."]}}